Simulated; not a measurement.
{"formula": "PtInBi", "space_group": "F-43m", "property": "Bader charges", "method": {"name": "r²SCAN, with Bader's analysis of the density", "program": "our DFT code", "known_error": "In our tests on over 100 crystals, our DFT code's and VASP's mean charges of an element differed by 0.01 e in the median, and by about 0.3 e at most, in perchlorates, where our DFT code's match a calculation with all the electrons."}, "notes": ["A Bader charge is not an oxidation state: in a salt it's usually smaller, and in an alloy it also counts how the atoms share the space.", "Our own script averages the atoms' charges, and gives any maximum of the density on a bond between two like atoms of a non-metal or metalloid to those atoms.", "Electrons between the atoms, as in an electride, count as an atom's unless the density has a maximum there.", "The values leave out spin–orbit coupling."], "values": {"mean_charges_e": {"Pt": -1.12, "In": 0.68, "Bi": 0.44}, "mean_basin_volumes_Å3": {"Pt": 25.3, "In": 20.9, "Bi": 26.3}}, "structure": {"cell": {"a": 6.62}, "sites": [["Pt", "4a", 0, 0, 0], ["In", "4c", 0.25, 0.25, 0.25], ["Bi", "4d", 0.75, 0.75, 0.75]], "relaxed_in": "r²SCAN", "starting_structure": "a calculated one from the Alexandria database"}, "ground_state": {"method": "r²SCAN", "program": "our DFT code", "energy_above_hull_meV_per_atom": 84, "magnetic_order": "none"}, "run_times": {"this_property": ["Our DFT code, r²SCAN single point with Bader charges (3 atoms, 14×14×14 k-mesh): 9 s on 4 vCPUs (AMD EPYC)."]}}